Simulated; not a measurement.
{"step": "Si–H → bare Si + H in a nearby bond, in a cell of charge −1", "site": "a dangling bond on Si, backed by three Si", "place": "0.8 Å into the Si₀.₇₅Ge₀.₂₅ from interface 2, strained Si₀.₇₅Ge₀.₂₅(001) under SiO₂", "stack": "SiO₂ on strained Si₀.₇₅Ge₀.₂₅(001)", "series": ["H that leaves one passivated site, to end in a nearby bond (at H110, a dangling bond on Si, backed by three Si) in a stack of SiO₂ on strained Si₀.₇₅Ge₀.₂₅(001), by the charge", "the step X–H → bare X + H in a nearby bond, in a cell of charge −1 (X is the site's own atom), at the dangling bonds in a stack of SiO₂ on strained Si₀.₇₅Ge₀.₂₅(001)"], "model": "The clean cell has 208 atoms and is 10.9 × 10.9 Å in the plane. It repeats 18 Å of Si₀.₇₅Ge₀.₂₅ and 12 Å of amorphous SiO₂, with no vacuum. In the plane the Si₀.₇₅Ge₀.₂₅ has r²SCAN's lattice constant of Si (a = 5.444 Å). The alloy is ordered, but its atoms that bond to the film's anions are all Si, and so are those that bear H. Its band edges are those of a 16-atom cell of another order, which in r²SCAN lay within 0.06 eV (about 10% of the gap) of the mean of six random 64-atom ones. The film is one small, fully bonded network of about 2.2 g/cm³, which stands in for the glass. The channel's atoms with one, two and three bonds to O number 2, 5 and 2 at interface 1, and 2, 5 and 0 at interface 2. The cell has the bonds of a model of SiO₂ on Si(001). That is one of 48 networks that were annealed by switching bonds under a model of springs, with six H atoms on chosen sorts of site. The learned potential PET-MAD relaxed the lowest, and r²SCAN chose among eight for a low energy, a clean gap, a small field in the channel and a usual density. The cell was aged until 47 anneals and pushes with PET-MAD proposed nothing that r²SCAN put 0.01 eV lower. r²SCAN then relaxed its atoms and its period. A real interface has many local structures, and this is only one. The disorder of so small a cell leaves a built-in field of about 0.5 V/nm in the film, in HSE06, which shifts its levels with depth. The alloy's order has two planes of pure Si and two of half Ge in turn, which a trend with depth will follow. The three planes beside interface 2 have no Ge.", "method": "Plane-wave PAW DFT in our DFT code, with waves that fade out about a cutoff of 510 eV and end at 561, the one k-point (¼, ¼, ¼) and 0.01 eV of Gaussian smearing. A model of springs sketched routes for this step, with its possible partners and the sides from which they meet. A learned potential followed those, and proposed 4 routes. The meta-GGA r²SCAN took a single point at each one's top, and relaxed the ends of each, with all atoms free in a fixed lattice. It ran a climbing-image nudged elastic band of five inner images on 3 of them, and the one with about the lowest top is given, with a preference for the named bonds and for low ends. The screened hybrid HSE06 then relaxed that route's ends and band again. The values in the double range-separated hybrid HISS are single points on HSE06's structures. A charge's periodic images are removed by this study's own solution of Komsa and Pasquarello's model for layered dielectrics. A band edge is the bulk's in the same functional, lined up by the potential in its layer. Every functional's start, top and end were solved with a search for lower electronic states. This is one step at one site of one model, and another mechanism can be lower. The energies have no vibrations, tunnelling or temperature.", "known_errors": "Against 10 measured activation energies of H₂'s reaction with dangling bonds and of the H's loss, with zero-point terms, HSE06 was 0.35 eV off on average (16% of their size). That missed our marks, but beat predicting no change between like cases. The others' mean misses were: HISS 0.36 eV (17%), r²SCAN 0.39 eV (18%). At the Si and Ge of a channel, its barriers counted from H₂ in the gas were on average 0.33 eV too low (21%), and its energies to free an H atom 0.48 eV too high (18%). Some of the measured barriers count from H₂ dissolved in the oxide, which could move that first error by 0.1 eV (6%) either way. Those are all in Si, SiGe, SiC or SiO₂, and no other material's, passivant's or step's energy was checked. In 162 cases drawn at random, a wider search from another seed found a top over 0.1 eV lower in r²SCAN for 11, by up to 1.05 eV (65% of its barrier). In 124 cases, VASP's r²SCAN barrier on the same structures differed by 0.01 eV on average (0.9%).", "notes": ["In r²SCAN another route's end, with the products placed otherwise, lies 0.10 eV under this one's, so the barrier from there is that much higher.", "In HSE06, HISS and r²SCAN the start has an electron in the stack's own bands, or on atoms further from the site. Its energy then may depend on this thin cell, so no barrier or reaction energy uses it.", "In HSE06, HISS and r²SCAN the end has an electron in the stack's own bands, or on atoms further from the site. Its energy then may depend on this thin cell, so no barrier or reaction energy uses it."], "conventions": "The reaction energy is the end's less the start's. Each is this route's own local minimum, with the reactants or the products side by side, and their lowest form can lie well under it. Atoms keep their numbers in the clean stack, but for added ones and the site's own H, which follow those, and z runs across the layers. Each near atom is given in one periodic image, so a bond may cross the cell's edge. An IAO charge is an atom's charge in our DFT code's intrinsic atomic orbitals. This thin cell's gap is wider than the bulk's, so it can hold a carrier on atoms that it would leave in a thick layer.", "bonds_in_HSE06": {"broken": ["Si7–H209", "Si8–Si11"], "formed": ["Si8–H209", "Si11–H209"]}, "eV over the neutral passivated site alone and an electron at the conduction edge of Si₀.₇₅Ge₀.₂₅": {"top": {"HSE06": 2.47, "HISS": 2.69, "r²SCAN": 2.4}}, "paths": {"HSE06": {"distance_along_it_angstrom": [0.0, 1.13, 2.29, 3.02, 3.92, 4.7, 5.51], "uncorrected_energy_eV": [0.0, 0.51, 1.92, 1.93, 2.1, 1.97, 1.88], "lengths_angstrom": {"Si7–H209": [1.48, 1.5, 1.86, 2.52, 2.78, 3.08, 3.43], "Si8–Si11": [2.38, 2.36, 2.36, 2.38, 2.74, 3.17, 3.12], "Si8–H209": [3.12, 2.75, 1.81, 1.55, 1.53, 1.53, 1.67], "Si11–H209": [4.74, 3.95, 2.86, 2.58, 2.1, 1.87, 1.59]}}, "r²SCAN": {"distance_along_it_angstrom": [0.0, 1.23, 2.29, 3.05, 3.89, 4.5, 5.25], "uncorrected_energy_eV": [0.0, 0.61, 1.86, 1.86, 2.0, 1.9, 1.78], "lengths_angstrom": {"Si7–H209": [1.48, 1.5, 1.88, 2.56, 2.79, 3.01, 3.29], "Si8–Si11": [2.38, 2.36, 2.37, 2.4, 2.78, 3.12, 3.19], "Si8–H209": [3.12, 2.67, 1.79, 1.54, 1.52, 1.53, 1.62], "Si11–H209": [4.75, 3.85, 2.88, 2.55, 2.15, 1.92, 1.65]}}}, "hydrogen's_vibrations_in_r²SCAN": {"moving_atoms_with_all_others_held": ["H209"], "harmonic_modes_per_cm": {"start": [574, 661, 2190], "top": [459, 726, 1923], "end": [479, 813, 1577]}, "note": "The top's unstable mode needs atoms that are held here, so it isn't among these, and the top's zero-point term keeps a mode too many.", "zero_point_energy_to_add_eV": {"barrier": {"H": -0.02, "D": -0.014}, "reverse_barrier": {"H": 0.015, "D": 0.011}, "reaction_energy": {"H": -0.035, "D": -0.024}}}, "electrons_in_HSE06": {"gap of Si₀.₇₅Ge₀.₂₅, eV": 0.91, "start": {"iao_charges": {"H209": -0.08, "Si7": 0.08, "Si8": 0.57, "Si11": -0.14}, "hirshfeld_spins": {"Si32": 0.02, "Si8": 0.02, "Si38": 0.02, "Ge39": 0.02}}, "top": {"iao_charges": {"H209": -0.12, "Si7": -0.26, "Si8": 0.63, "Si11": -0.12}, "hirshfeld_spins": {"Si11": 0.29, "Si14": 0.09, "Si8": 0.09, "H209": 0.08}, "localised orbitals over the valence edge of Si₀.₇₅Ge₀.₂₅": [{"eV": 0.34, "spin": "down", "filling": 1.0, "largest_shares": {"Si7": 0.41, "Si8": 0.06}}, {"eV": 0.73, "spin": "up", "filling": 1.0, "largest_shares": {"Si11": 0.17, "Si14": 0.1, "H209": 0.09, "Si7": 0.08}}]}, "end": {"iao_charges": {"H209": -0.13, "Si7": -0.28, "Si8": 0.73, "Si11": 0.08}, "hirshfeld_spins": {"Si11": 0.02, "Si38": 0.02, "Si36": 0.02, "Ge27": 0.02}}}, "ends_in_HSE06": {"start": [{"atom": "H209", "bonds_angstrom": {"Si7": 1.482}}, {"atom": "Si7", "bonds_angstrom": {"H209": 1.482, "Si15": 2.361, "Si16": 2.374, "Si8": 2.413}, "bond_angles_degrees": [103.9, 108.2, 108.3, 108.4, 112.4, 115.3]}, {"atom": "Si8", "bonds_angstrom": {"O185": 1.671, "Si14": 2.358, "Si11": 2.378, "Si7": 2.413}, "bond_angles_degrees": [105.0, 105.4, 105.9, 108.4, 112.3, 118.7]}, {"atom": "Si11", "bonds_angstrom": {"Si3": 2.351, "Si24": 2.359, "Si19": 2.364, "Si8": 2.378}, "bond_angles_degrees": [96.3, 102.5, 107.8, 113.4, 115.7, 121.8]}], "end": [{"atom": "H209", "bonds_angstrom": {"Si11": 1.591, "Si8": 1.668}, "bond_angles_degrees": [146.4]}, {"atom": "Si7", "bonds_angstrom": {"Si8": 2.376, "Si15": 2.385, "Si16": 2.401}, "bond_angles_degrees": [95.7, 100.2, 105.5]}, {"atom": "Si8", "bonds_angstrom": {"O185": 1.652, "H209": 1.668, "Si7": 2.376, "Si14": 2.379}, "bond_angles_degrees": [95.8, 97.3, 112.6, 114.1, 115.2, 118.6]}, {"atom": "Si11", "bonds_angstrom": {"H209": 1.591, "Si19": 2.332, "Si24": 2.333, "Si3": 2.346}, "bond_angles_degrees": [94.5, 103.4, 108.1, 110.4, 116.3, 121.3]}]}, "near_atoms_in_HSE06_angstrom": {"start": {"H209": [-2.73, -0.61, -0.99], "Si8": [-0.76, 1.36, 0.42], "Si11": [1.07, 0.46, 1.63], "O185": [-0.52, 1.84, -1.17], "O160": [1.82, -1.19, -1.07], "Si3": [2.64, -0.64, 0.27], "Si7": [-2.45, -0.36, 0.44], "Si24": [-0.22, -0.94, 3.04], "Si16": [-1.59, -2.22, 1.64], "O146": [-0.26, -1.89, -2.67], "Si129": [0.57, 2.86, -1.8], "O154": [1.43, 3.34, -0.54], "Si14": [-1.63, 3.1, 1.75], "O205": [3.79, 0.45, -0.19], "Si19": [2.44, 1.8, 3.01], "Si116": [-1.48, -2.72, -3.37], "Si15": [-4.33, 0.46, 1.61], "O186": [-2.85, -2.54, -2.55], "Si23": [-3.06, 1.8, 3.06], "Si12": [3.8, -2.33, 1.51], "Ge27": [1.11, -2.35, 4.4], "O170": [-3.54, 2.27, -2.94], "O155": [-3.23, 3.92, -0.88], "O175": [-4.68, -2.55, -0.66], "Si128": [-4.43, -2.47, -2.26], "Si28": [3.84, 0.42, 4.3], "O167": [-5.07, -1.09, -2.83]}, "top, those over 0.1 Å from the start": {"H209": [0.0, 0.0, 0.0], "Si8": [-1.02, 1.13, 0.14], "O185": [-0.74, 1.92, -1.31], "Si7": [-2.73, -0.53, 0.13], "Si16": [-1.68, -2.16, 1.55], "O154": [1.28, 3.26, -0.48], "Si14": [-1.57, 2.97, 1.67]}, "end, those over 0.1 Å from the start": {"H209": [0.39, 1.02, 0.76], "Si8": [-1.15, 1.35, 0.21], "Si11": [1.28, 0.28, 1.85], "O185": [-0.68, 1.87, -1.29], "Si3": [2.71, -0.72, 0.27], "Si7": [-2.61, -0.53, 0.11], "Si16": [-1.64, -2.17, 1.56], "O154": [1.29, 3.25, -0.47], "Si19": [2.52, 1.82, 3.08], "Si15": [-4.27, 0.39, 1.55]}}, "other_routes_in_r²SCAN": ["Its top lies 0.18 eV over the given one's.", "Its top lies 0.13 eV over the given one's."], "run_times": ["r²SCAN relaxation in our DFT code (208 atoms): 37 s on 16 vCPUs (AMD EPYC).", "r²SCAN single point with a search for lower states in our DFT code, 4 runs (208 atoms): 97 to 299 s each on 16 vCPUs (AMD EPYC, Intel Xeon).", "sketches of the reaction's routes from a model of springs: 3 s on 2 vCPUs (AMD EPYC).", "searches for saddles and their ends with a learned potential, and not DFT (208 atoms): 22 s on one shared H100.", "r²SCAN single point in our DFT code, 4 runs (208 atoms): 54 to 107 s each on 16 vCPUs (AMD EPYC, AMD EPYC 9R45, Intel Xeon).", "r²SCAN relaxation of a reaction's end in our DFT code, 8 runs (208 atoms): 134 to 1,017 s each on 16 vCPUs (AMD EPYC, AMD EPYC 9755, Intel Xeon).", "r²SCAN elastic band in our DFT code, 3 runs (208 atoms): 1,719 to 3,660 s each on 16 vCPUs (AMD EPYC, AMD EPYC 9755, Intel Xeon).", "HSE06 relaxation in our DFT code (208 atoms): 221 s on 16 vCPUs (AMD EPYC).", "HSE06 single point with a search for lower states in our DFT code, 4 runs (208 atoms): 32 to 37 s each on one H100.", "HSE06 relaxation of a reaction's end in our DFT code, 2 runs (208 atoms): 560 to 937 s each on 16 vCPUs (Intel Xeon).", "HSE06 elastic band in our DFT code (208 atoms): 7,716 s on 32 vCPUs (Intel Xeon).", "HISS single point with a search for lower states in our DFT code, 3 runs (208 atoms): 44 to 49 s each on one H100.", "HISS single point with a search for lower states in our DFT code (208 atoms): 58 s on one H200.", "r²SCAN displacements of hydrogen in our DFT code, 3 runs (208 atoms): 375 to 660 s each on 16 vCPUs (AMD EPYC, Intel Xeon)."]}